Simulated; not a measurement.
{"formula": "GeAsSe", "space_group": "Pnna", "property": "a dopant's or impurity's charge states, levels and formation energy", "of": {"defect": "interstitial Fe"}, "series": ["Guests between the atoms in GeAsSe (Pnna)", "Fe between the atoms in different crystals"], "results": {"r²SCAN+rVV10": {"method": {"name": "r²SCAN+rVV10 supercell at one k-point, searched from several starting structures in PBEsol, with more supplied afterwards, corrected for its size, and set against HSE06's band edges, with the energies of the states that are stable or nearly so from a larger supercell of 96 atoms", "program": "VASP 6.6.1 for the supercells and the alignment of the band edges, and our DFT code for the host's permittivities, gap in HSE06 and competing phases, with our own scripts for the search, the relaxations and the size correction", "known_error": "As it's run here, against 10 measured levels of interstitials (all in Si or Ge), this method was 0.08 eV off on average, or 7% of the gap (18% at worst), where guessing mid-gap is 27% off. Any that it didn't find in the gap (2) count as at its edge. That passed our mark. The tests of the method as it's run here weren't blind: the calculation, and our rules for which values count, were refined after results on those cases had been seen, though nothing was fitted to them. Formation energies were checked only for 8 interstitial 3d metals in Si, and were 0.43 eV (16%) from measured ones on average, and mostly too low.", "formation_energies": "They are VASP's, all lowered by 0.02 eV, which is our DFT code's difference from it on single points at a charge of +1, each with its own elements. That is because VASP's PAW files here are lighter."}, "values": {"host_band_gap_in_HSE06_eV": 2.27, "stable_charges": [2, 1, 0, -1, -2], "further_charges_may_be_stable": true, "transition_levels": [{"charges": "+2/+1", "above_valence_band_eV": 0.74, "below_conduction_band_eV": 1.53}, {"charges": "+1/0", "above_valence_band_eV": 1.53, "below_conduction_band_eV": 0.73}, {"charges": "0/-1", "above_valence_band_eV": 1.87, "below_conduction_band_eV": 0.4}, {"charges": "-1/-2", "above_valence_band_eV": 2.13, "below_conduction_band_eV": 0.14}], "formation_energy_with_fermi_level_at_valence_band_top_eV": {"+3": 0.03, "+2": -0.3, "+1": 0.43, "0": 1.97, "-1": 3.84, "-2": 5.96, "-3": 8.41}, "formation_energy_with_fermi_level_in_mid_gap_eV": 1.57, "growth_for_these_energies": {"favours_the_defect": "most", "chemical_potentials_from_elements_at_0_K_eV": {"Fe": -0.28}, "in_equilibrium_with": ["elemental Ge", "solid FeAs₂ from the Materials Project", "solid FeSe from the Materials Project"]}, "unpaired_electrons": {"+2": 4, "+1": 3, "0": 2, "-1": 3, "-2": 4}}, "bader_charges": {"method": "Bader's partition of r²SCAN+rVV10's density in our DFT code, on VASP's structures and spins, in units of e. They are usually much smaller than formal charges.", "by_the_cell's_charge": {"+2": {"guest": 0.98, "nearest_neighbours": [{"element": "Se", "count": 4, "mean_charge": -0.62, "in_the_perfect_crystal": -0.55}]}, "+1": {"guest": 0.73, "nearest_neighbours": [{"element": "Se", "count": 4, "mean_charge": -0.61, "in_the_perfect_crystal": -0.55}]}, "0": {"guest": 0.42, "nearest_neighbours": [{"element": "Ge", "count": 2, "mean_charge": 0.58, "in_the_perfect_crystal": 0.71}, {"element": "As", "count": 2, "mean_charge": -0.18, "in_the_perfect_crystal": -0.15}, {"element": "Se", "count": 2, "mean_charge": -0.58, "in_the_perfect_crystal": -0.55}]}, "−1": {"guest": 0.62, "nearest_neighbours": [{"element": "Ge", "count": 1, "mean_charge": 0.39, "in_the_perfect_crystal": 0.72}, {"element": "As", "count": 2, "mean_charge": -0.29, "in_the_perfect_crystal": -0.15}, {"element": "Se", "count": 2, "mean_charge": -0.66, "in_the_perfect_crystal": -0.56}]}, "−2": {"guest": 0.76, "nearest_neighbours": [{"element": "Ge", "count": 1, "mean_charge": 0.29, "in_the_perfect_crystal": 0.72}, {"element": "As", "count": 2, "mean_charge": -0.31, "in_the_perfect_crystal": -0.15}, {"element": "Se", "count": 2, "mean_charge": -0.71, "in_the_perfect_crystal": -0.56}]}}}, "second_code": {"method": "Our DFT code repeated the stable states in r²SCAN+rVV10 as single points on VASP's structures and spins, with its own PAW files and its own energies of the elements. It then searched each for a lower electronic state, with the spin free and the atoms held. The structures, the band edges, any change in a larger supercell and any hydrogen-like estimate are taken from the first calculation, so those aren't checked.", "levels_above_valence_band": {"(+2/+1)": {"VASP_eV": 0.74, "dft_eV": 0.77, "difference_as_percent_of_the_gap": 1.3}, "(+1/0)": {"VASP_eV": 1.53, "dft_eV": 1.54, "difference_as_percent_of_the_gap": 0.4}, "(0/−1)": {"VASP_eV": 1.87, "dft_eV": 1.88, "difference_as_percent_of_the_gap": 0.6}, "(−1/−2)": {"VASP_eV": 2.13, "dft_eV": 2.12, "difference_as_percent_of_the_gap": -0.2}}, "formation_energy_from_the_elements_in_mid_gap": {"VASP_eV": 1.3, "dft_eV": 1.29, "difference_as_percent": -1.5}, "search_by_charge": {"+2": "It found no state more than 0.05 eV lower.", "+1": "It found no state more than 0.05 eV lower.", "0": "It found no state more than 0.05 eV lower.", "−1": "It found no state more than 0.05 eV lower.", "−2": "It found no state more than 0.05 eV lower."}}}, "HSE06": {"method": {"name": "HSE06 supercell at one k-point, with the atoms relaxed from where r²SCAN+rVV10 left them after a search in PBEsol, and also from where the other hybrid did, and from the structures that were supplied afterwards, and corrected for its size, with r²SCAN+rVV10's changes of energy in a larger supercell of 96 atoms", "program": "Our DFT code, after the semilocal runs in VASP 6.6.1, with our own scripts for the search, the relaxations and the size correction", "known_error": "As it's run here, against 9 measured levels of interstitials (all in Si or Ge), this method was 0.13 eV off on average, or 12% of the gap (28% at worst), where guessing mid-gap is 26% off. Any that it didn't find in the gap (2) count as at its edge. That missed our pass mark, since it lacked over a fifth of the levels. It gave no value for 1 more. The tests of the method as it's run here weren't blind: the calculation, and our rules for which values count, were refined after results on those cases had been seen, though nothing was fitted to them."}, "values": {"host_band_gap_eV": 2.29, "stable_charges": [2, 1, -1, -2], "further_charges_may_be_stable": true, "transition_levels": [{"charges": "+2/+1", "above_valence_band_eV": 1.06, "below_conduction_band_eV": 1.23}, {"charges": "+1/-1", "above_valence_band_eV": 1.85, "below_conduction_band_eV": 0.44}, {"charges": "-1/-2", "above_valence_band_eV": 2.26, "below_conduction_band_eV": 0.03}], "capture_of_a_carrier": {"charge_before": 2, "captures": "electron", "zero_phonon_line_eV": 1.23, "relaxation_energy_eV": 0.11, "mean_phonon_energy_meV": null, "huang_rhys_factor": null, "classical_barrier_to_nonradiative_capture_eV": null, "emission_peak_if_radiative_eV": 1.12, "emission_width_at_300_K_eV": 0.17}}}, "DD-RSH-CAM": {"method": {"name": "DD-RSH-CAM supercell at one k-point, with the atoms relaxed from where r²SCAN+rVV10 left them after a search in PBEsol, and also from where the other hybrid did, and from the structures that were supplied afterwards, and corrected for its size, with r²SCAN+rVV10's changes of energy in a larger supercell of 96 atoms", "program": "Our DFT code, after the semilocal runs in VASP 6.6.1, with our own scripts for the search, the relaxations and the size correction", "known_error": "As it's run here, against 9 measured levels of interstitials (all in Si or Ge), this method was 0.23 eV off on average, or 20% of the gap (54% at worst), and mostly too high, where guessing mid-gap is 26% off. Any that it didn't find in the gap (2) count as at its edge. That missed our pass mark, since it lacked over a fifth of the levels. It gave no value for 1 more. The tests of the method as it's run here weren't blind: the calculation, and our rules for which values count, were refined after results on those cases had been seen, though nothing was fitted to them."}, "values": {"host_band_gap_eV": 2.46, "stable_charges": null, "transition_levels": [{"charges": "+2/0", "above_valence_band_eV": null, "below_conduction_band_eV": null}, {"charges": "0/-1", "above_valence_band_eV": null, "below_conduction_band_eV": null}, {"charges": "-1/-2", "above_valence_band_eV": null, "below_conduction_band_eV": null}]}}}, "formation_energy_from_the_elements_in_mid_gap": {"about": "The guest comes from its element at 0 K, and any atom that it replaces returns to its own, so no compound limits their chemical potentials. The Fermi level is in the middle of HSE06's gap, and each method has its own lowest charge there. The elements have r²SCAN's structures and magnetic orders in each method, but for weak moments and moves worth under 0.05 eV, and any change that r²SCAN found in a larger supercell is added in each. Unless it's noted otherwise, the r²SCAN and rev-vdW-DF2 values are VASP's, shifted by our DFT code's difference from it on single points in r²SCAN. The HSE06 value comes from the same code and supercells as its levels, with no dispersion forces. The rev-vdW-DF2 value comes from single points in VASP on r²SCAN's structures and spins, at each charge within 0.5 eV of the lowest in r²SCAN. HSE06's and rev-vdW-DF2's formation energies haven't been checked against measurements. HSE06's value rests on elemental Fe, and a hybrid is poorly suited to a magnetic metal.", "r²SCAN+rVV10": {"program": "VASP, shifted towards our DFT code", "charge": 1, "energy_eV": 1.29}, "HSE06": {"program": "our DFT code", "charge": 1, "energy_eV": 0.72, "by_charge_with_fermi_level_at_valence_band_top_eV": {"+2": -1.49, "+1": -0.43, "−1": 3.27, "−2": 5.53}}, "rev-vdW-DF2": {"program": "VASP, shifted towards our DFT code", "charge": 1, "energy_eV": 1.37}, "agreement": {"on_the_sign": "they agree", "spread_eV": 0.65, "spread_as_percent_of_the_mean_size": 58}}, "explaining_quantities": {"about": "These are for the first supercell, and the charges that came out stable, except those whose energy is only an estimate. Each functional relaxes from the last one's structure, and stops once it's predicted to gain under 8 meV more (16 in r²SCAN, after its first step), so distances may be a few hundredths of an Å off its own minimum, or still the last one's. One k-point can split bonds that should be equal, by as much as 6% for a soft centre in a narrow gap, and so a splitting of that size doesn't show a real distortion. A guest's move off its site may be false too. Orbitals are Kohn–Sham ones at the supercell's one k-point, which misses the band edges, and count from that functional's own valence-band top with no correction for the cell's charge, so they aren't transition levels. The nearest atoms needn't all be bonded.", "host_band_edges_on_r²SCAN+rVV10's_structure_with_the_mean_potentials_aligned": {"r²SCAN+rVV10": {"valence_band_top_eV": 0.0, "conduction_band_bottom_eV": 1.8}, "HSE06": {"valence_band_top_eV": -0.23, "conduction_band_bottom_eV": 2.04}}, "host_static_permittivity_in_r²SCAN_principal_values": [7.4, 12.0, 12.9], "r²SCAN+rVV10": {"moments_and_shares": "within VASP's atomic spheres", "by_charge": {"+2": {"nearest_atoms_Å": {"Se": [2.48, 2.48, 2.49, 2.51]}, "largest_move_of_a_host_atom_Å": 0.29, "the_cell's_moment_μB": 4, "moment_on_the_guest_μB": 3.4, "highest_filled_orbital": {"eV": 0.06, "percent_on_the_guest": 79}, "lowest_empty_orbital": {"eV": 0.95, "percent_on_the_guest": 84}}, "+1": {"nearest_atoms_Å": {"Se": [2.44, 2.45, 2.47, 2.53]}, "largest_move_of_a_host_atom_Å": 0.27, "the_cell's_moment_μB": 3, "moment_on_the_guest_μB": 2.89, "highest_filled_orbital": {"eV": 1.08, "percent_on_the_guest": 84}, "lowest_empty_orbital": {"eV": 1.89, "percent_on_the_guest": 10}}, "0": {"nearest_atoms_Å": {"Ge": [2.3, 2.3], "Se": [2.5, 2.67], "As": [2.51, 2.54]}, "largest_move_of_a_host_atom_Å": 0.4, "the_cell's_moment_μB": 2, "moment_on_the_guest_μB": 2.27, "highest_filled_orbital": {"eV": 0.72, "percent_on_the_guest": 72}, "lowest_empty_orbital": {"eV": 1.95, "percent_on_the_guest": 4}}, "-1": {"nearest_atoms_Å": {"Se": [2.32, 2.45], "Ge": [2.4], "As": [2.49, 2.5]}, "largest_move_of_a_host_atom_Å": 2.44, "the_cell's_moment_μB": 3, "moment_on_the_guest_μB": 2.9, "highest_filled_orbital": {"eV": 1.07, "percent_on_the_guest": 71}, "lowest_empty_orbital": {"eV": 1.98, "percent_on_the_guest": 16}}, "-2": {"nearest_atoms_Å": {"Se": [2.37, 2.43], "Ge": [2.51], "As": [2.51, 2.54]}, "largest_move_of_a_host_atom_Å": 2.66, "the_cell's_moment_μB": 4, "moment_on_the_guest_μB": 3.27, "highest_filled_orbital": {"eV": 0.88, "percent_on_the_guest": 12}, "lowest_empty_orbital": {"eV": 1.74, "percent_on_the_guest": 69}}}}, "HSE06": {"moments_and_shares": "Hirshfeld's and Voronoi's, in our DFT code", "by_charge": {"+2": {"nearest_atoms_Å": {"Se": [2.49, 2.5, 2.52, 2.54]}, "largest_move_of_a_host_atom_Å": 0.28, "the_cell's_moment_μB": 4, "moment_on_the_guest_μB": 3.61, "highest_filled_orbital": {"eV": -0.16, "percent_on_the_guest": 0}, "lowest_empty_orbital": {"eV": 2.09, "percent_on_the_guest": 55}}, "+1": {"nearest_atoms_Å": {"Se": [2.46, 2.47, 2.51, 2.56]}, "largest_move_of_a_host_atom_Å": 0.25, "the_cell's_moment_μB": 3, "moment_on_the_guest_μB": 2.88, "highest_filled_orbital": {"eV": 0.85, "percent_on_the_guest": 77}, "lowest_empty_orbital": {"eV": 2.42, "percent_on_the_guest": 2}}, "-1": {"nearest_atoms_Å": {"Se": [2.36, 2.48], "Ge": [2.43], "As": [2.52, 2.53]}, "largest_move_of_a_host_atom_Å": 2.42, "the_cell's_moment_μB": 3, "moment_on_the_guest_μB": 3.09, "highest_filled_orbital": {"eV": 1.0, "percent_on_the_guest": 29}, "lowest_empty_orbital": {"eV": 2.5, "percent_on_the_guest": 1}}, "-2": {"nearest_atoms_Å": {"Se": [2.4, 2.45], "As": [2.53, 2.57], "Ge": [2.56]}, "largest_move_of_a_host_atom_Å": 2.66, "the_cell's_moment_μB": 4, "moment_on_the_guest_μB": 3.53, "highest_filled_orbital": {"eV": 0.97, "percent_on_the_guest": 3}, "lowest_empty_orbital": {"eV": 2.48, "percent_on_the_guest": 6}}}}, "DD-RSH-CAM": {"moments_and_shares": "Hirshfeld's and Voronoi's, in our DFT code", "by_charge": {"+2": {"is_settled": false, "nearest_atoms_Å": {"Se": [2.53, 2.54, 2.57, 2.58]}, "largest_move_of_a_host_atom_Å": 0.28, "the_cell's_moment_μB": 4, "moment_on_the_guest_μB": 3.79, "highest_filled_orbital": {"eV": -0.17, "percent_on_the_guest": 0}, "lowest_empty_orbital": {"eV": 2.5, "percent_on_the_guest": 2}}, "0": {"is_settled": false, "nearest_atoms_Å": {"As": [2.56], "Se": [2.57, 2.58, 2.63], "Ge": [2.6]}, "largest_move_of_a_host_atom_Å": 0.67, "the_cell's_moment_μB": 4, "moment_on_the_guest_μB": 3.7, "highest_filled_orbital": {"eV": 1.17, "percent_on_the_guest": 3}, "lowest_empty_orbital": {"eV": 2.55, "percent_on_the_guest": 4}}, "-1": {"is_settled": false, "nearest_atoms_Å": {"Se": [2.41, 2.52], "As": [2.54, 2.6], "Ge": [2.61]}, "largest_move_of_a_host_atom_Å": 2.53, "the_cell's_moment_μB": 3, "moment_on_the_guest_μB": 3.59, "highest_filled_orbital": {"eV": 1.5, "percent_on_the_guest": 13}, "lowest_empty_orbital": {"eV": 2.65, "percent_on_the_guest": 1}}, "-2": {"is_settled": false, "nearest_atoms_Å": {"Se": [2.45, 2.51], "As": [2.54, 2.63], "Ge": [2.66]}, "largest_move_of_a_host_atom_Å": 2.7, "the_cell's_moment_μB": 4, "moment_on_the_guest_μB": 3.8, "highest_filled_orbital": {"eV": 0.94, "percent_on_the_guest": 2}, "lowest_empty_orbital": {"eV": 2.64, "percent_on_the_guest": 1}}}}}, "structure": {"host": {"relaxed_in": "r²SCAN+rVV10", "relaxed_by": "our DFT code", "cell": {"a": 5.086, "b": 10.189, "c": 11.909}, "sites": [["Ge", "4c", 0.25, 0, 0.2344], ["Ge", "4d", 0.7054, 0.25, 0.25], ["As", "8e", 0.0785, 0.5855, 0.8689], ["Se", "8e", 0.0714, 0.6565, 0.3899]], "starting_structure": "a measured one from the Crystallography Open Database"}, "defect_in_r²SCAN+rVV10": {"supercell_vectors_Å": [[10.172, 0.0, 0.0], [0.0, 10.189, 0.0], [0.0, 0.0, 11.909]], "the_16_nearest_atoms_from_the_guest_by_charge_Å": {"+2": [["Se", -1.63, -1.56, -1.03], ["Se", 1.59, 1.59, -1.05], ["Se", 0.72, -1.59, 1.78], ["Se", -0.83, 1.6, 1.75], ["Ge", -0.07, 0.02, 3.38], ["Ge", 2.56, -0.03, -2.57], ["Ge", -2.58, 0.03, -2.56], ["Ge", -0.18, -2.6, -2.73], ["Ge", 0.12, 2.57, -2.77], ["Se", 3.41, -1.56, -1.0], ["Se", -3.45, 1.57, -1.01], ["As", 0.88, -0.9, -4.14], ["As", -0.89, 0.83, -4.18], ["As", -0.91, 4.2, -1.25], ["As", 0.84, -4.23, -1.21], ["Se", 4.04, 1.58, 1.59]], "+1": [["Se", -1.59, -1.52, 1.07], ["Se", 1.56, 1.6, 1.02], ["Se", 0.77, -1.55, -1.76], ["Se", -0.74, 1.68, -1.75], ["Ge", 0.03, 0.07, -3.35], ["Ge", 2.52, 0.03, 2.55], ["Ge", -2.58, 0.07, 2.57], ["Ge", -0.19, -2.51, 2.79], ["Ge", 0.18, 2.64, 2.73], ["Se", 3.4, -1.53, 1.02], ["Se", -3.45, 1.61, 1.0], ["As", 0.84, -0.78, 4.18], ["As", -0.91, 0.96, 4.14], ["As", 0.88, -4.14, 1.28], ["As", -0.87, 4.29, 1.24], ["Se", -4.08, -1.5, -1.59]], "0": [["Ge", 2.28, -0.28, 0.2], ["Ge", -0.02, 2.25, 0.47], ["Se", 1.49, 1.42, -1.41], ["As", 0.49, -1.2, 2.15], ["As", -1.27, 0.51, 2.14], ["Se", -1.75, -1.78, -0.95], ["Ge", -2.92, -0.33, 0.56], ["Ge", -0.54, -2.95, 0.83], ["Se", 3.22, -1.96, -1.17], ["Se", 1.38, 3.13, 2.18], ["Se", -3.74, 1.21, -1.03], ["Se", -1.22, 1.26, -3.75], ["As", -1.16, 3.93, -0.88], ["Se", 0.62, -1.95, -3.7], ["As", 3.79, 0.56, 1.93], ["As", 0.54, -4.47, -0.76]], "-1": [["Se", -0.82, -1.67, -1.39], ["Ge", 2.05, -0.08, -1.25], ["Se", 0.75, 2.04, -1.13], ["As", 1.7, -0.8, 1.63], ["As", -1.41, 0.87, 1.88], ["Ge", -2.15, -2.46, 0.42], ["Ge", -2.55, 2.53, 0.54], ["Ge", 2.45, 2.68, 0.5], ["As", -3.19, -0.82, 1.96], ["Ge", 2.98, -2.6, 0.59], ["As", 3.53, 0.87, 1.78], ["Se", -0.72, -3.4, 2.11], ["Se", 1.12, 3.65, 2.22], ["Se", -3.96, 1.6, -1.17], ["Se", -1.51, 1.69, -3.84], ["Se", 1.81, -1.53, -3.85]], "-2": [["Se", -0.8, -1.84, -1.27], ["Se", 0.14, 1.91, -1.5], ["Ge", 2.08, 0.43, -1.33], ["As", -1.43, 0.82, 1.89], ["As", 1.65, -0.86, 1.72], ["Ge", 2.59, 2.19, 0.37], ["Ge", -2.14, -2.64, 0.5], ["Ge", -2.67, 2.43, 0.53], ["As", -3.15, -0.96, 1.99], ["Ge", 2.78, -2.68, 0.54], ["Se", 1.04, 3.23, 1.92], ["As", 3.59, 0.7, 2.11], ["Se", -0.76, -3.75, 2.1], ["Se", -1.65, 1.29, -3.86], ["Se", -4.14, 1.42, -1.07], ["Se", 1.63, -1.76, -3.86]]}}}, "notes": {"on all the methods": ["Charges from +4 to −4 were calculated, in a supercell of 48 atoms whose images lie 10.2 Å apart. There, at one mean-value k-point, away from Γ, VASP relaxed 217 defect structures with PBEsol, and then, with r²SCAN+rVV10, the best at each charge that the defect held. A relaxation stops, often at its first step in the second functional, once it is predicted to gain under 4 meV more in the first or 8 meV in the second (16 after its first step), and that gain is counted. One that runs out of steps may have up to 50 meV left. The size correction (after Kumagai and Oba) uses a static permittivity of 7.4 to 12.9 by axis. Of the structures in PBEsol, 96 began from random places, at charges of +3, +2, +1, 0, −1, −2, −3 and −4, and 14 of these came to no usable end. Where PBEsol left other forms near the best there, the lowest few were relaxed in r²SCAN+rVV10 too. Last, nine in PBEsol began from the best structure of a nearby charge. That stage, with its finds carried to nearby charges, lowered the first supercell's own state by 0.25 eV at +2, 0.13 eV at +1, 0.36 eV at 0, 0.16 eV at −2 and 0.44 eV at −3. Since the first supercell's size can decide between close structures, three more of them, at charges of −1 and −2, were relaxed in r²SCAN+rVV10 in a larger one too. So was one that came of relaxing a winner's structure at a nearby charge in the first supercell, at a charge of −3. For the charge −1 such a structure lies 0.18 eV (8% of HSE06's gap) below the earlier choice there, and 0.04 eV below it in the first supercell. It takes that one's place in both cells. Unless it was supplied later, a structure that was replaced didn't go on to the hybrids, in which it could be the lower. After all that, three more structures were supplied, since other runs of ours suggested a lower state or a further stable charge. At −1, −2 and −3 there were three that we had reached by relaxations, at this charge or others, from a structure that our searches by DFT had found for another guest in this crystal. Each was relaxed in r²SCAN+rVV10 in the first supercell and, if it was sound there, in the larger one, which decides. That lowered r²SCAN+rVV10's own state by 0.30 eV at −1, 0.58 eV at −2 and 0.21 eV at −3. Each form that we had reached so was also tried in PBEsol at any nearby charge where it seemed promising, and only the best were supplied.", "But for what was supplied, only its likeliest places and some random ones were calculated, so a lower one may have been missed.", "A guest that takes a host atom's site, and leaves that atom between the others, can count as this defect too, but the search often misses such forms. The values aren't compared with those of the two as separate defects, which may cost less.", "At a charge of −1 and −2 it has in effect taken one Ge's site in the first supercell, so the atom without a site is the host's.", "Only the nearest neighbours are listed, so longer bonds may be left out.", "Every value leaves out spin–orbit coupling, which in r²SCAN+rVV10 narrows the host's gap by 0.02 eV (1%).", "The host was relaxed with its symmetry kept. On a coarser k-mesh that both codes took, VASP's gap with the supercell's PAW files differs from our DFT code's in HSE06 by −0.019 eV (−0.8%), and in DD-RSH-CAM by −0.036 eV (−1.5%).", "DD-RSH-CAM's share of exact exchange comes from the electronic permittivity in r²SCAN, and wasn't made self-consistent. Fitted to the screening in the random-phase approximation on r²SCAN's bands, its inverse range is 1.19 Å⁻¹.", "The search can still miss a lower structure. In 91 settled defects of a random sample, twelve further random starting structures at each charge that they held lowered the least energy at some Fermi level by over 0.1 eV in 11, in r²SCAN's first supercell. The median of those falls was 0.4 eV (17% of the gap), and the largest 1.9 eV. Counting unstable charges too, 27 of 424 states fell by over 0.1 eV. This record's values include no such further random structures.", "At a charge of +2, +1, 0, −2 and −3, the stage with random starts replaced the search's earlier state, for a gain of under 0.5 eV. That earlier state may not have gone on to any larger supercell or hybrid, where it could be the lower. ", "To scale any error here, 0.1 eV is 4.4% of this crystal's gap in HSE06. The tests and other runs of ours that the methods' notes cite mostly used earlier builds of the programs."], "on r²SCAN+rVV10": ["Aligned by the mean electrostatic potential, HSE06's valence-band top lies 0.23 eV below r²SCAN+rVV10's, and its conduction-band bottom 0.24 eV above r²SCAN+rVV10's, whose gap is 1.80 eV with the supercell's settings. Unless it is said below, a deep level stays put while those edges move, so its depth changes by that edge's shift.", "With r²SCAN+rVV10, VASP also relaxed the states that are stable or nearly so in a larger supercell, of 96 atoms whose images lie 14.4 Å apart, and corrected them likewise. That changed their energies by +0.42 eV at +3, +0.15 eV at +2, +0.03 eV at +1, +0.01 eV at 0, +0.23 eV at −1, +0.37 eV at −2, +0.51 eV at −3 and +0.90 eV at −4. The results include those changes, while the structures and the relaxation that follows a capture are the first cell's. Any other charge takes the change of the nearest one that was repeated, or of that one's earlier structure where the larger cell chose another. Counting from the valence-band top, and with the structures that the larger cell chose, the first cell alone gave (+2/+1) at 0.86 eV; (+1/0) at 1.55 eV; (0/−1) at 1.64 eV; (−1/−2) at 1.98 eV. A still larger cell might move (+2/+1), (0/−1) and (−1/−2) by up to as much again, either way.", "At a charge of +2, with four unpaired electrons and 92% of the atoms' spin on one Fe, it has 4 Se at 2.48 to 2.51 Å. At a charge of +1, with three unpaired electrons and 96% of the atoms' spin on one Fe, it has 4 Se at 2.44 to 2.53 Å. At a charge of 0, with two unpaired electrons and 89% of the atoms' spin on one Fe, it has 2 Ge at 2.30 Å, 2 Se at 2.50 to 2.67 Å and 2 As at 2.51 to 2.54 Å. At a charge of −1, with three unpaired electrons and 90% of the atoms' spin on one Fe, it has 2 Se at 2.32 to 2.45 Å, 1 Ge at 2.40 Å and 2 As at 2.50 Å, and one Ge atom has moved 2.4 Å away from it. At a charge of −2, with four unpaired electrons and 89% of the atoms' spin on one Fe, it has 2 Se at 2.37 to 2.43 Å, 1 Ge at 2.51 Å and 2 As at 2.51 to 2.54 Å, and one Ge atom has moved 2.7 Å away from it.", "From its element at 0 K, whatever else that would form, it costs 0.28 eV less.", "Of that relaxation, 0.03 eV is the correction for the cell's size, mostly for the ions' polarisation beyond it. The motion and its forces are only those within the cell. By the forces that set off that motion, the phonons' mean energy is 23 meV, and so the Huang–Rhys factor is 4.9. That makes the band 0.12 eV wide at half its height in the cold, and 0.18 eV at 300 K. The two states' parabolas cross 4.5 eV up, which is the classical barrier to capture without light. Any error in HSE06's gap passes into these energies. Stiff modes rule the phonons' mean energy, so the Huang–Rhys factor is a lower bound. This isn't the light of a transition within Fe's own d or f shells, which wasn't calculated. In our tests of an earlier version of this method in GaN, emission peaks were 0.15 to 0.9 eV too low, or 4 to 26% of its gap.", "At a charge of +4, −1 and −4 at least one starting structure didn't settle, or moved atoms too far out for this cell, and is left out. Where Fe has a partly filled d or f shell, its levels are less sure, since r²SCAN misplaces such a shell. At a charge of −4 the search's last stage found a form 0.7 eV lower in PBEsol. It isn't counted, since it moved atoms too far out for this cell, may have distorted the crystal as a whole, or didn't settle in r²SCAN+rVV10, so such a state isn't ruled out, and the energy and levels at that charge may be off by as much. That near the conduction-band bottom, and at so high a charge, (−1/−2) may not lie in the gap at all, given the error of the correction for the cell's size.", "These numbers aren't settled, and are only for information. With the Fermi level at the valence-band top, the formation energy came out at 11.74 eV at a charge of −4.", "With the Fermi level at the valence-band top, the formation energy is 1.91 eV at a charge of +4. By these runs that charge is never stable, and in a larger cell the defect may not keep it.", "With the Fermi level less than 0.15 eV above the valence-band top its energy is below zero, so it would form until it had pushed the Fermi level back.", "At a charge of −3, where it isn't stable, the last carriers may be the band's own, which only so small a cell holds near the defect. The level (−1/−2) lies inside r²SCAN's own conduction band, and would leave the gap if it moved with that edge to HSE06's.", "The search was cut short on the side of more negative charges, so one that isn't counted may be stable near the conduction band.", "The chemical potentials rest on energies at 0 K in r²SCAN+rVV10, by our DFT code, of the elements, the host and any competing phases, each relaxed within its symmetry and searched for lower magnetic states in small cells. Those phases were picked from lists of known and predicted crystals by earlier calculations and learned potentials' estimates, so one may have been missed. Unmeasured cells that seem to be only the host with a little of the guest weren't counted."], "on HSE06": ["Our DFT code then relaxed the perfect cell and 18 of the defect's structures in HSE06, on the same lattice but without dispersion forces. The perfect cell's atoms moved by up to 0.03 Å, which gained 0.04 eV, and the defect's structures were given the same moves beforehand. The valence-band top and the gap of 2.29 eV are HSE06's by our DFT code for the crystal's own cell, whose atoms were relaxed likewise, but on a k-mesh and with its symmetry kept. That widened the gap by 0.02 eV.", "At each structure's end our DFT code searched for a lower electronic state, with the net spin free. The atoms were held in that search, so it can miss a state that is lower only once they have moved. At a charge of +4 it found a state 1.64 eV lower, with a net moment of 4.0 μB, which isn't counted, since a carrier is in a band or a wide orbital there, which gains too much by exchange with itself in so small a cell. At a charge of −4 the state that counts is that search's, with opposed moments and no net spin, and lies 0.09 eV below the state with no net spin from which the search began, which is part of its gain on relaxing.", "At a charge of 0 the defect was also relaxed from the structure and spin that it has in DD-RSH-CAM, which gave no clearly lower state that it holds tightly. At a charge of −2 the defect was also relaxed from the structure and spin that it has in DD-RSH-CAM, which gave a lower state than it had until then. At a charge of −3 the defect was also relaxed from the structure and spin that it has in DD-RSH-CAM, which gave a lower state than it had until then. Last, this hybrid relaxed the defect straight from each supplied structure. At −1, −2 and −3 that gave the state that counts, whose gain on relaxing is from there.", "With r²SCAN+rVV10, VASP also relaxed the states that are stable or nearly so in a larger supercell, of 96 atoms whose images lie 14.4 Å apart, and corrected them likewise. That changed their energies by +0.42 eV at +3, +0.15 eV at +2, +0.03 eV at +1, +0.01 eV at 0, +0.23 eV at −1, +0.37 eV at −2, +0.51 eV at −3 and +0.90 eV at −4. HSE06 wasn't run in that cell, and its energies at those charges are given the same changes. A still larger cell might move a level by up to as much again, either way. Any other charge takes the change of the nearest one that was repeated, or of that one's earlier structure where the larger cell chose another.", "As the Fermi level rises through the gap, the defect's charge goes from +2 to +1, then −1, then −2. (+2/+1) lies 1.06 eV above the valence-band top and 1.23 eV below the conduction-band bottom. (+1/−1) lies 1.85 eV above the valence-band top and 0.44 eV below the conduction-band bottom. It takes more than one electron at once (negative U), and there the charge 0 lies 0.16 eV higher. (−1/−2) lies 2.26 eV above the valence-band top and 0.03 eV below the conduction-band bottom.", "Counting from the valence-band top, the study from r²SCAN+rVV10's energies, in HSE06's gap of 2.27 eV on r²SCAN's structure, has (+2/+1) at 0.74 eV; (+1/0) at 1.54 eV; (0/−1) at 1.87 eV; (−1/−2) at 2.13 eV.", "At a charge of +2, with four unpaired electrons and 90% of the atoms' spin on one Fe, it has 4 Se at 2.49 to 2.54 Å. At a charge of +1, with three unpaired electrons and 95% of the atoms' spin on one Fe, it has 4 Se at 2.46 to 2.56 Å. At a charge of −1, with three unpaired electrons and 88% of the atoms' spin on one Fe, it has 2 Se at 2.36 to 2.48 Å, 1 Ge at 2.43 Å and 2 As at 2.52 Å, and one Ge atom has moved 2.4 Å away from it. At a charge of −2, with four unpaired electrons and 88% of the atoms' spin on one Fe, it has 2 Se at 2.40 to 2.45 Å, 2 As at 2.53 to 2.57 Å and 1 Ge at 2.56 Å, and one Ge atom has moved 2.7 Å away from it.", "The defect's own relaxation in HSE06 gained 0.03 eV at +4, 0.02 eV at +3, 0.02 eV at +2, 0.02 eV at +1, 0.02 eV at 0, 0.04 eV at −1, 0.06 eV at −2, 0.06 eV at −3 and 0.19 eV at −4.", "At a charge of +2 the defect can capture an electron from the conduction-band bottom, which frees 1.23 eV. The atoms then move, by 1.7 amu^½ Å in mass-weighted distance, and give 0.11 eV to phonons, so the emission peaks at 1.12 eV. Of that relaxation, 0.03 eV is the correction for the cell's size, mostly for the ions' polarisation beyond it. The motion and its forces are only those within the cell. They relax too little within the cell for the phonons' energy to be told from noise, but by a classical estimate the band is 0.17 eV wide at half its height at 300 K. As it came, that energy is 25 meV, for a Huang–Rhys factor of 4.3, which is only for information. The two states' parabolas cross 3.0 eV up, which is the classical barrier to capture without light. Any error in HSE06's gap passes into these energies. This isn't the light of a transition within Fe's own d or f shells, which wasn't calculated. With so little relaxation the barrier can't be told from noise either. This hybrid's light, as it's calculated here, wasn't checked against measurement.", "At a charge of +4, −1 and −4 at least one starting structure didn't settle, or moved atoms too far out for this cell, and is left out. Where Fe has a partly filled d or f shell, its levels are less sure, since its starting structures and spins come mostly from semilocal functionals, and a hybrid too can misplace such a shell. At a charge of −4 the search's last stage found a form 0.7 eV lower in PBEsol. It isn't counted, since it moved atoms too far out for this cell, may have distorted the crystal as a whole, or didn't settle in r²SCAN+rVV10, so such a state isn't ruled out, and the energy and levels at that charge may be off by as much. That near the conduction-band bottom, and at so high a charge, (−1/−2) may not lie in the gap at all, given the error of the correction for the cell's size.", "The search was cut short on the side of more negative charges, so one that isn't counted may be stable near the conduction band."], "on DD-RSH-CAM": ["Our DFT code then relaxed the perfect cell and 18 of the defect's structures in DD-RSH-CAM, on the same lattice but without dispersion forces. The perfect cell's atoms moved by up to 0.02 Å, which gained 0.03 eV, and the defect's structures were given the same moves beforehand. The valence-band top and the gap of 2.46 eV are DD-RSH-CAM's by our DFT code for the crystal's own cell, whose atoms were relaxed likewise, but on a k-mesh and with its symmetry kept. That widened the gap by 0.01 eV. DD-RSH-CAM's share of exact exchange falls from 100% at short range to 12% at long range, which is the inverse of the crystal's electronic permittivity, and is half way between at 0.4 Å.", "At a charge of 0 the relaxation missed a lower structure, that of the next charge, so its levels aren't settled.", "At each structure's end our DFT code searched for a lower electronic state, with the net spin free. The atoms were held in that search, so it can miss a state that is lower only once they have moved. For the states that count it found none more than 0.03 eV lower.", "At a charge of 0 the defect was also relaxed from the structure and spin that it has in HSE06, which gave no clearly lower state that it holds tightly. At a charge of −1 the defect was also relaxed from the structure and spin that it has in HSE06, which gave no clearly lower state that it holds tightly. At a charge of −3 the defect was also relaxed from the structure and spin that it has in HSE06, which gave no clearly lower state that it holds tightly. Last, this hybrid relaxed the defect straight from each supplied structure. At −1, −2 and −3 that gave the state that counts, whose gain on relaxing is from there.", "With r²SCAN+rVV10, VASP also relaxed the states that are stable or nearly so in a larger supercell, of 96 atoms whose images lie 14.4 Å apart, and corrected them likewise. That changed their energies by +0.42 eV at +3, +0.15 eV at +2, +0.03 eV at +1, +0.01 eV at 0, +0.23 eV at −1, +0.37 eV at −2, +0.51 eV at −3 and +0.90 eV at −4. DD-RSH-CAM wasn't run in that cell, and its energies at those charges are given the same changes. A still larger cell might move a level by up to as much again, either way. Any other charge takes the change of the nearest one that was repeated, or of that one's earlier structure where the larger cell chose another.", "As the Fermi level rises through the gap, the defect's charge seems to go from +2 to 0, then −1, then −2. (+2/0) isn't settled: at a charge of +1, a further electron may well be held like the one before it, but this method can't show by how much. Whatever that state's energy, the charges +2 and 0 cross 1.84 eV above the valence-band top and 0.63 eV below the conduction-band bottom. The charge of 0 may not be stable at all, since the state at a charge of +1 may lie lower. (0/−1) isn't settled, and came out 1.91 eV above the valence-band top and 0.55 eV below the conduction-band bottom. (−1/−2) isn't settled, and came out 2.03 eV above the valence-band top and 0.43 eV below the conduction-band bottom.", "Counting from the valence-band top, the study from r²SCAN+rVV10's energies, in HSE06's gap of 2.3 eV, has (+2/+1) at 0.74 eV; (+1/0) at 1.54 eV; (0/−1) at 1.87 eV; (−1/−2) at 2.13 eV.", "At a charge of +2, with four unpaired electrons and 95% of the atoms' spin on one Fe, it has 4 Se at 2.53 to 2.58 Å. At a charge of 0, with four unpaired electrons and 92% of the atoms' spin on one Fe, it has 1 As at 2.56 Å, 3 Se at 2.57 to 2.63 Å and 1 Ge at 2.60 Å. At a charge of −1, with three unpaired electrons and 85% of the atoms' spin on one Fe, it has 2 Se at 2.41 to 2.52 Å, 2 As at 2.54 to 2.60 Å and 1 Ge at 2.61 Å, and one Ge atom has moved 2.5 Å away from it. At a charge of −2, with four unpaired electrons and 94% of the atoms' spin on one Fe, it has 2 Se at 2.45 to 2.51 Å, 2 As at 2.54 to 2.63 Å and 1 Ge at 2.66 Å, and one Ge atom has moved 2.7 Å away from it.", "In DD-RSH-CAM some of the charge is in a band at a charge of +4 and +1, so those are left out.", "The defect's own relaxation in DD-RSH-CAM gained 0.03 eV at +3, 0.06 eV at +2, 0.29 eV at 0, 0.24 eV at −1, 0.19 eV at −2 and 0.26 eV at −3.", "The following capture's numbers are only for information, and aren't settled, since its level isn't. At a charge of −1 the defect can capture a hole from the valence-band top, which frees 1.91 eV. Its luminescence isn't settled, since with the atoms held the charge of 0 came out below its relaxed state, so these numbers are only for information. The relaxation is −0.25 eV within the cell, and −0.21 eV with the correction for its size, which would put the emission's peak at 2.12 eV. The guest has a host atom's site at a charge of −1 but not at 0, so the zero-phonon line and any relaxation energy include that rearrangement, which a capture may not bring about.", "At a charge of +4, −1 and −4 at least one starting structure didn't settle, or moved atoms too far out for this cell, and is left out. Where Fe has a partly filled d or f shell, its levels are less sure, since its starting structures and spins come mostly from semilocal functionals, and a hybrid too can misplace such a shell. At a charge of −4 the search's last stage found a form 0.7 eV lower in PBEsol. It isn't counted, since it moved atoms too far out for this cell, may have distorted the crystal as a whole, or didn't settle in r²SCAN+rVV10, so such a state isn't ruled out, and the energy and levels at that charge may be off by as much.", "These further numbers aren't settled. A state at a charge of +1 isn't counted, since some of the charge is in a band. A state at a charge of −4 isn't counted, since our DFT code's search led to an electronic state 2.65 eV lower, for which there is no sound result. If they are counted, then by DD-RSH-CAM's own states, at +4, +3, +2, +1, 0, −1, −2, −3 and −4, (+2/+1) lies 0.64 eV below the conduction-band bottom, (+1/0) lies 0.61 eV below the conduction-band bottom and the uncounted state at a charge of −4 misses being stable by 3.93 eV. The energy of so spread an electron depends on the cell. At its one k-point, the perfect crystal's lowest empty level lies 0.20 eV above the conduction-band bottom, and the electron gains up to 0.20 eV by exchange with itself."]}, "run_times": ["HSE06 single point, with a search for lower states, in our DFT code, 2 runs (48 to 49 atoms): 227 to 1,243 s each on 8 vCPUs (AMD EPYC, Intel Xeon).", "HSE06 relaxation, with a search for lower states, in our DFT code, 18 runs (48 to 49 atoms): 235 to 3,890 s each on 8 vCPUs (AMD EPYC, Intel Xeon).", "HSE06 band edges of the host in our DFT code, 2 runs (24 atoms): 52 to 69 s each on 16 vCPUs (AMD EPYC, Intel Xeon).", "HSE06 relaxation of the host's own cell in our DFT code (24 atoms): 262 s on 8 vCPUs (Intel Xeon).", "DD-RSH-CAM single point, with a search for lower states, in our DFT code (48 atoms): 522 s on 8 vCPUs (Intel Xeon).", "DD-RSH-CAM relaxation, with a search for lower states, in our DFT code, 17 runs (48 to 49 atoms): 893 to 23,950 s each on 8 vCPUs (AMD EPYC, Intel Xeon).", "DD-RSH-CAM band edges of the host in our DFT code, 2 runs (24 atoms): 81 to 122 s each on 16 vCPUs (AMD EPYC, Intel Xeon).", "DD-RSH-CAM relaxation of the host's own cell in our DFT code (24 atoms): 362 s on 8 vCPUs (Intel Xeon).", "HSE06 relaxation, with a search for lower states, in our DFT code, 3 runs (49 atoms): 26 to 29 s each on one H100.", "DD-RSH-CAM relaxation, with a search for lower states, in our DFT code, 4 runs (48 to 49 atoms): 21 to 71 s each on one H100.", "DD-RSH-CAM single point, with a search for lower states, in our DFT code (49 atoms): 36 s on one H100.", "HSE06 single point of a reference in our DFT code (1 atoms): 43 s on 8 vCPUs (AMD EPYC).", "r²SCAN+rVV10 single point, with a search for lower states, in our DFT code, 6 runs (48 to 49 atoms): 43 to 266 s each on 8 vCPUs (AMD EPYC, AMD EPYC 9755, Intel Xeon).", "r²SCAN+rVV10 single point of a reference in our DFT code (1 atoms): 4 s on 8 vCPUs (AMD EPYC)."]}